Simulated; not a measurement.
{"formula": "Na2PbInBr5", "space_group": "Cmc2_1", "property": "relaxed structure and formation energy", "method": {"name": "r²SCAN+rVV10", "program": "dft"}, "notes": ["The values with spin–orbit coupling rest on a further run, with no atom moved. All the others leave it out. In our tests on four compounds of Pb, formation energies lay 0.12 eV per atom below measured enthalpies on average without the coupling, and 0.03 below with it.", "The hull is built from a list of measured and predicted phases of these elements, in the same method. Most of those were relaxed by a learned potential and then loosely by DFT, which in a few left the potential's cell as it was.", "Without spin–orbit coupling, which lowers free atoms of Tl, Pb, Bi and Po, the cohesive energy is too high.", "A label such as Na1 counts that element's sites, in the structure's order.", "The formation energy is relative to bcc Na, fcc Pb, fcc In and solid Br₂.", "Our list of phases has no other structure of this formula, so none was compared.", "Without spin–orbit coupling, the gap in r²SCAN+rVV10 of a halide of Tl or Pb is typically about 10% too narrow."], "values": {"formation_energy_eV_per_atom": -1.24, "energy_above_hull_meV_per_atom": 80, "cohesive_energy_eV_per_atom": 2.95, "band_gap_eV": 2.63, "gap_is_direct": true, "least_direct_gap_eV": 2.63, "density_g_per_cm3": 4.34, "volume_Å3_per_atom": 32.62, "magnetic_order": "none", "formation_energy_with_spin_orbit_eV_per_atom": -1.206, "band_gap_with_spin_orbit_eV": 2.55, "least_direct_gap_with_spin_orbit_eV": 2.55, "dimensions_of_bonding": 3, "is_polar": true, "nearest_neighbours_Å": {"Na–Br": 2.83, "Pb–Br": 2.91, "In–Br": 3.04}, "neighbours": {"Na1": "6 Br (5 at 2.92 to 3.05 and 1 at 3.45 Å) [NaBr₆ octahedron, uneven bonds, angles 79 to 111°]", "Na2": "6 Br at 2.83 to 3.26 Å [NaBr₆ octahedron, uneven bonds, angles 79 to 101°]", "Pb": "6 Br at 2.91 to 3.10 Å [PbBr₆ octahedron, angles 84 to 95°]", "In": "5 Br at 3.04 to 3.43 Å", "Br1": "2 Na at 2.98 and 3.05 Å, 1 Pb at 3.04 Å and 2 In at 3.13 Å", "Br2": "2 Pb at 3.10 Å and 3 Na (2 at 3.26 and 1 at 3.45 Å)", "Br3": "1 Na at 2.83 Å, 2 Pb at 2.97 Å and 1 In at 3.43 Å", "Br4": "1 Pb at 2.91 Å, 2 Na at 2.92 Å and 1 In at 3.04 Å", "Br5": "4 Na (2 at 2.91 and 2 at 2.94 Å) and 1 In at 3.39 Å"}, "shortest_distances_of_other_pairs_Å": {"Na–Na": 3.56, "Na–Pb": 3.87}, "lowest_mixture_of_other_formulas": [{"formula": "NaBr", "space_group": "Fm-3m", "share_of_atoms": 0.444, "formation_energy_eV_per_atom": -1.8, "structure_is_from": "the Materials Project"}, {"formula": "Pb2InBr5", "space_group": "P2_1/c", "share_of_atoms": 0.444, "formation_energy_eV_per_atom": -0.985, "structure_is_by_analogy": true}, {"formula": "InBr", "space_group": "Cmcm", "share_of_atoms": 0.111, "formation_energy_eV_per_atom": -0.741, "structure_is_from": "the Materials Project"}], "energy_above_that_mixture_meV_per_atom": 80}, "structure": {"cell": {"a": 4.153, "b": 18.245, "c": 15.502}, "sites": [["Na", "4a", 0, 0.0184, 0], ["Na", "4a", 0, 0.1634, 0.417], ["Pb", "4a", 0, 0.2904, 0.6166], ["In", "4a", 0, 0.4179, 0.2458], ["Br", "4a", 0, 0.1241, 0.6033], ["Br", "4a", 0, 0.2056, 0.9686], ["Br", "4a", 0, 0.2299, 0.2517], ["Br", "4a", 0, 0.4496, 0.6271], ["Br", "4a", 0, 0.447, 0.8956]], "relaxed_in": "r²SCAN+rVV10", "before_relaxation": {"source": "a calculated one from the Alexandria database", "space_group": "Cmc2_1", "cell": {"a": 4.327, "b": 18.681, "c": 15.887}, "sites": [["Na", "4a", 0, 0.0286, 0], ["Na", "4a", 0, 0.1476, 0.4037], ["Pb", "4a", 0, 0.2852, 0.616], ["In", "4a", 0, 0.4204, 0.2303], ["Br", "4a", 0, 0.121, 0.5916], ["Br", "4a", 0, 0.2058, 0.978], ["Br", "4a", 0, 0.2328, 0.2506], ["Br", "4a", 0, 0.4432, 0.6224], ["Br", "4a", 0, 0.4601, 0.8925]]}}, "notes_on_the_results": {"notes": ["DFT reaches this structure both by itself and after a learned potential has taken the relaxation's first steps. No distortion of lower symmetry was looked for, except any that an order of spins or orbitals brings, so the crystal may be unstable against one.", "Through its 6 Br, Na1 shares a face with 1 Na, edges with 2 Na, 2 Pb and 2 In, and corners with 4 Na (Na–Br–Na 138 to 139°), 1 Pb and 2 In. Through its 6 Br, Na2 shares faces with 1 Na and 1 Pb, edges with 2 Na, and corners with 4 Na (Na–Br–Na 138 to 139°), 4 Pb and 5 In. Through its 6 Br, Pb shares a face with 1 Na, edges with 2 Na, 2 Pb and 2 In, and corners with 5 Na and 1 In. Through its 5 Br, In shares edges with 2 Na and 2 Pb, and corners with 7 Na, 1 Pb and 2 In (In–Br–In 83°).", "No moments survive from a start with parallel spins.", "The band gap is direct, at the zone-boundary point k = (0.5, 0.5, 0). Here k is in the reciprocal axes of the conventional cell."], "on_the_method": {"known_error": "On compounds with a large volume per atom in our tests, it missed measured formation enthalpies by 0.06 eV per atom and volumes by 1.7% on average. Its competing phases and elements may have used any of our builds. Put on one zero, their energies agreed within 0.13 meV per atom in nine of ten, but about one magnetic run in fifty ended in another state."}}, "run_times": {"relaxation_and_ground_state": ["The learned potential PET-MAD, first guess at the structure, which DFT may not use (18 atoms): 17 s on 4 vCPUs (Intel Xeon).", "r²SCAN+rVV10 single point, 3 runs (18 atoms): from 14 s (12 k-points) to 52 s (20 k-points, spin-polarised) on 4 vCPUs (Intel Xeon), summing to 1.9 min.", "r²SCAN+rVV10 single point (18 atoms, 80 k-points): 6 s on 16 vCPUs (AMD EPYC).", "r²SCAN+rVV10 relaxation, 2 runs (18 atoms): 10 s (20 k-points, 8 steps) and 25 s (12 k-points, 7 steps) on 16 vCPUs.", "r²SCAN+rVV10 single point with band energies, 3 runs (18 atoms, 20 k-points): from 5 s (bands at 14 k-points) to 23 s (bands at 55 k-points) on 16 vCPUs, summing to 47 s.", "r²SCAN+rVV10+SOC single point with band energies (18 atoms, 12 k-points, bands at 10 k-points): 11 s on 16 vCPUs (AMD EPYC).", "Together these used 35 vCPU-minutes."]}}